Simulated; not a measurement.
{"reaction": "Zr(OEt)4 → Zr(OH)(OEt)3 + C2H4", "what": "Loss of an alkene from OEt in tetraethoxozirconium, in the gas", "ligands": {"OEt": "ethoxo", "OH": "hydroxo"}, "about": "Each species is calculated as one uncharged molecule in vacuum, in its lowest form found, whatever its form in a real solid, liquid or vapour. Molecules are chosen to fill series, and some have never been made.", "series": ["Loss of an alkene from OEt in M(OEt)4, in the gas", "Loss of an alkene from X in ZrX4, in the gas", "Loss of an alkene from OEt in Zr(OEt)Z3, in the gas"], "method": {"program": "The DFT code, in Gaussian basis sets, with all electrons and scalar relativity (X2C).", "structures": "Shapes, conformers and spins were searched with the learned potential OrbMol-v2. The lowest few of each spin were then relaxed in PBE0-D3(BJ), which also gave the harmonic vibrations. That used x2c-TZVPPall on C and H, and the energies' basis on other atoms.", "energies": "Single points on those structures, each with a search for lower electronic states, in x2c-TZVPPall (quadruple zeta from K on) with added diffuse functions, and with no counterpoise correction. Open shells are unrestricted, and so is a singlet where that lowers it. Each species has the spin that is lowest in ωB97M-V, which is the main method. ωB97M(2) is a double hybrid.", "CCSD(T)": "On restricted Hartree–Fock orbitals, in x2c-TZVPPall, plus MP2's change on going to x2c-QZVPPall with added diffuse functions. Hf to Hg instead have cc-pwCVTZ-PP and cc-pwCVQZ-PP, with core potentials. The valence is correlated, with any shells just under it, and the rest is frozen. It isn't extrapolated to a complete basis.", "thermal_terms": "An ideal gas at 1 bar, of rigid rotors with PBE0-D3(BJ)'s unscaled harmonic vibrations. The entropy of modes under about 100 cm⁻¹ is damped by Grimme's formula. Only one conformer counts, so entropies and free energies of floppy molecules are rough. All the methods share these terms, and the spin–orbit shift.", "charges_and_bond_orders": "Intrinsic charges and spin populations come from the DFT code's own form of intrinsic atomic orbitals, and bond orders are Wiberg–Mayer indices in similar orbitals.", "spin_orbit_coupling": "Its shift is that of self-consistent two-component PBE0, in a triple-zeta basis with spin–orbit core potentials on heavy atoms. A light degenerate radical has its first-order lowering instead, and a free F, Cl or Br atom has its hydride's shift plus that lowering (an atom's from the DFT code's built-in PBE atom)."}, "check_against_measurements": "This kind of step is unchecked, as the check had no such case. On 16 measured enthalpies of reductive elimination (of H2, CH4, SiH4 or a halogen, mostly from groups 13 and 14), ωB97M-V is off by a mean of 11 kJ/mol (3.7%), and passes the marks that were set beforehand.", "check_of_the_search": "Of 139 random reactions that were searched again, with 2.5 times the effort and other random starts, 0 of 263 species and 2 of 32 saddles came out over 4 kJ/mol lower. The largest fall in a barrier was 41 kJ/mol (13%). The reaction enthalpies moved by a mean of 0.1 kJ/mol (0.04%). That leaves out 1 whose repeat hadn't ended.", "products_less_reactants": {"enthalpy_at_298_K_kJ_per_mol": {"ωB97M-V": 61.7, "PBE0-D3(BJ)": 77.1, "r²SCAN-D4": 69.9, "ωB97M(2)": 65.0, "CCSD(T)": 60.3}, "agreement": "The 5 values agree on its sign. They span 17 kJ/mol, or 27% of ωB97M-V's.", "its_parts_kJ_per_mol": {"ωB97M-V electronic energy": 75.4, "spin–orbit shift": 0.0, "PBE0-D3(BJ) zero-point energy": -18.4, "heating to 298 K": 4.6}, "PBE0-D3(BJ)_entropy_at_298_K_J_per_mol_K": 187, "ωB97M-V_Gibbs_energy_at_1_bar_kJ_per_mol": {"298 K": 6, "500 K": -34, "700 K": -75}, "D3(BJ)_dispersion's_part_of_PBE0's_value_kJ_per_mol": 8.3}, "barrier": {"path": "One step, in the reactant's spin, in which a hydrogen moves from the alkyl group's second carbon to the ligand's donor atom, whose bond to that group breaks. No other mechanism was searched, and one may be faster.", "search": "It's the lowest found in 48 tries with the learned potential OrbMol-v2, refined in PBE0-D3(BJ). Only the potential's own saddle, which lies close by, was followed downhill to both sides.", "check_against_measurements": "This kind of step is unchecked, as the check had no such case. A check on 9 measured activation energies (of β-hydride elimination from alkyls of B, Al and Ga, and of the decay of SiH4, Si2H6 and GeH4) missed its marks, as only 5 gave a saddle in PBE0. With ωB97M-V added for such saddles, 9 of the same cases give one, and ωB97M-V is off by a mean of 10 kJ/mol (6.3%), and most on Si2H6, whose saddle lies under its products. Its changes between like molecules are 83% off, and too few are clear for a verdict.", "from_the_separate_reactants_to_the_saddle_without_tunnelling": {"enthalpy_at_298_K_kJ_per_mol": {"ωB97M-V": 276.9, "PBE0-D3(BJ)": 272.9, "r²SCAN-D4": 257.5, "ωB97M(2)": 276.5, "CCSD(T)": 279.5}, "agreement": "The 5 values agree on its sign. They span 22 kJ/mol, or 8% of ωB97M-V's.", "its_parts_kJ_per_mol": {"ωB97M-V electronic energy": 298.7, "spin–orbit shift": 0.0, "PBE0-D3(BJ) zero-point energy": -22.3, "heating to 298 K": 0.6}, "PBE0-D3(BJ)_entropy_at_298_K_J_per_mol_K": 20, "ωB97M-V_Gibbs_energy_at_1_bar_kJ_per_mol": {"298 K": 271, "500 K": 266, "700 K": 261}, "D3(BJ)_dispersion's_part_of_PBE0's_value_kJ_per_mol": 0.6}, "saddle_in_PBE0-D3(BJ)": {"imaginary_wavenumber_cm⁻¹": 1977, "breaking": [{"bond": "C–H", "length_Å": 1.415, "order": 0.38}, {"bond": "O–C", "length_Å": 1.847, "order": 0.48}], "forming": [{"bond": "O–H", "length_Å": 1.242, "order": 0.39}], "moving_hydrogen's_intrinsic_charge_e": 0.35, "centre's_intrinsic_charge_e": 1.6, "atoms_Å": "Zr 0.000 0.000 0.000; C -2.801 2.283 -2.352; C -1.443 2.542 -2.075; O -1.106 0.859 -1.390; H -3.095 2.114 -3.381; H -2.257 1.103 -1.792; H -3.552 2.709 -1.698; H -0.703 2.511 -2.865; H -1.152 3.114 -1.202; C 3.754 -1.425 -0.762; C 2.420 -1.809 -1.365; O 1.380 -1.066 -0.818; H 3.753 -1.600 0.315; H 3.963 -0.367 -0.935; H 4.560 -2.013 -1.206; H 2.229 -2.876 -1.198; H 2.442 -1.654 -2.451; C 3.068 2.018 1.545; C 1.597 2.241 1.818; O 0.796 1.436 1.012; H 3.343 0.979 1.740; H 3.304 2.242 0.503; H 3.680 2.661 2.183; H 1.339 3.292 1.639; H 1.375 2.034 2.872; C -3.357 -1.996 1.306; C -1.956 -1.911 1.873; O -1.143 -1.094 1.093; H -3.812 -1.005 1.260; H -3.337 -2.409 0.296; H -3.985 -2.636 1.929; H -1.990 -1.517 2.896; H -1.514 -2.913 1.930"}}, "rates": {"method": "Transition-state theory for this one path, with no tunnelling or recrossing. It's capped where the step or its reverse would outrun the collisions of hard spheres 5 Å across. It's the forward rate alone, in the high-pressure limit, so a small molecule at a reactor's pressure can be far slower, and a surface far faster. The rates aren't checked against measurements, and an error of 10 kJ/mol changes one 8-fold at 300 °C. The methods share their entropies, whose error can be tenfold too, and isn't in the spread.", "200 °C": {"log10_of_the_rate_per_s": {"ωB97M-V": -16.5, "PBE0-D3(BJ)": -16.0, "r²SCAN-D4": -14.3, "ωB97M(2)": -16.4, "CCSD(T)": -16.8}, "spread_across_methods_in_powers_of_ten": 2.4, "in_ωB97M-V": {"set_by": "the saddle", "ΔH_kJ_per_mol": 278, "log10_of_the_prefactor_of_exp(−ΔH/RT)_per_s": 14.2}}, "300 °C": {"log10_of_the_rate_per_s": {"ωB97M-V": -11.0, "PBE0-D3(BJ)": -10.7, "r²SCAN-D4": -9.3, "ωB97M(2)": -11.0, "CCSD(T)": -11.3}, "spread_across_methods_in_powers_of_ten": 2.0, "in_ωB97M-V": {"set_by": "the saddle", "ΔH_kJ_per_mol": 278, "log10_of_the_prefactor_of_exp(−ΔH/RT)_per_s": 14.4}}, "400 °C": {"log10_of_the_rate_per_s": {"ωB97M-V": -7.2, "PBE0-D3(BJ)": -6.9, "r²SCAN-D4": -5.7, "ωB97M(2)": -7.2, "CCSD(T)": -7.4}, "spread_across_methods_in_powers_of_ten": 1.7, "in_ωB97M-V": {"set_by": "the saddle", "ΔH_kJ_per_mol": 279, "log10_of_the_prefactor_of_exp(−ΔH/RT)_per_s": 14.5}}}, "species": [{"species": "Zr(OEt)4", "name": "tetraethoxozirconium", "formula": "C8H20O4Zr", "spin": "singlet", "starts_relaxed": {"by the learned potential": 48, "by DFT, until clearly higher": 2}, "in_PBE0-D3(BJ)": {"bonds_to_the_centre": [{"ligand": "OEt", "count": 4, "distances_Å": {"Zr–O": 1.926}, "bond_order": 0.95, "relaxed_force_constant_N_per_m": 368, "ligand's_intrinsic_charge_e": -0.4}], "angles_degrees": {"O–Zr–O": [109, 110]}, "centre's_charge_e": {"intrinsic": 1.6, "Bader": 2.65}, "dipole_moment_D": 0.06, "highest_filled_level_eV": -7.4, "orbital_gap_eV": 7.14, "zero_point_energy_kJ_per_mol": 734.0, "entropy_at_298_K_J_per_mol_K": 624, "strongest_harmonic_infrared_bands_[cm⁻¹,km/mol]": [[536, 164], [546, 189], [1201, 2198], [3003, 368], [3126, 266]], "atoms_Å": "Zr 0.000 0.000 0.000; C -3.234 1.405 -1.991; C -1.770 1.724 -2.206; O -0.959 1.030 -1.315; H -3.857 1.956 -2.699; H -3.418 0.337 -2.128; H -3.540 1.676 -0.979; H -1.480 1.468 -3.233; H -1.602 2.801 -2.085; C 3.617 -1.655 -0.753; C 2.294 -1.900 -1.446; O 1.275 -1.139 -0.887; H 3.550 -1.917 0.305; H 3.899 -0.603 -0.826; H 4.408 -2.257 -1.207; H 2.030 -2.963 -1.380; H 2.382 -1.659 -2.513; C 3.195 1.831 1.665; C 1.727 2.000 1.995; O 0.928 1.191 1.197; H 3.505 0.795 1.814; H 3.387 2.098 0.624; H 3.809 2.470 2.304; H 1.432 3.048 1.857; H 1.551 1.754 3.050; C -3.525 -1.793 0.758; C -2.260 -1.822 1.590; O -1.243 -1.082 0.999; H -3.879 -0.768 0.635; H -3.340 -2.212 -0.233; H -4.314 -2.377 1.237; H -2.463 -1.422 2.592; H -1.923 -2.858 1.722"}}, {"species": "Zr(OH)(OEt)3", "name": "triethoxo(hydroxo)zirconium", "formula": "C6H16O4Zr", "spin": "singlet", "starts_relaxed": {"by the learned potential": 48, "by DFT, until clearly higher": 3}, "in_PBE0-D3(BJ)": {"bonds_to_the_centre": [{"ligand": "OH", "count": 1, "distances_Å": {"Zr–O": 1.942}, "bond_order": 0.93, "relaxed_force_constant_N_per_m": 232, "ligand's_intrinsic_charge_e": -0.44}, {"ligand": "OEt", "count": 3, "distances_Å": {"Zr–O": 1.924}, "bond_order": 0.96, "relaxed_force_constant_N_per_m": 363, "ligand's_intrinsic_charge_e": -0.39}], "angles_degrees": {"O–Zr–O": [109, 110, 111]}, "centre's_charge_e": {"intrinsic": 1.62, "Bader": 2.66}, "dipole_moment_D": 0.66, "highest_filled_level_eV": -7.5, "orbital_gap_eV": 7.21, "zero_point_energy_kJ_per_mol": 581.5, "entropy_at_298_K_J_per_mol_K": 592, "strongest_harmonic_infrared_bands_[cm⁻¹,km/mol]": [[540, 213], [674, 242], [1199, 1344], [3005, 275], [4026, 201]], "atoms_Å": "Zr 0.000 0.000 0.000; O -0.745 0.073 1.791; H -0.953 -0.188 2.681; C 3.722 -1.083 -0.846; C 2.628 -1.970 -0.293; O 1.449 -1.262 -0.082; H 4.639 -1.654 -1.003; H 3.419 -0.650 -1.802; H 3.938 -0.266 -0.155; H 2.952 -2.416 0.656; H 2.432 -2.799 -0.985; C -2.241 0.264 -3.348; C -2.283 -0.788 -2.261; O -1.355 -0.527 -1.260; H -2.459 1.251 -2.935; H -2.977 0.045 -4.125; H -1.252 0.299 -3.810; H -2.080 -1.777 -2.691; H -3.286 -0.831 -1.821; C 0.217 3.431 -2.126; C 1.047 2.994 -0.938; O 0.665 1.737 -0.483; H 0.324 2.724 -2.950; H -0.839 3.484 -1.857; H 0.534 4.417 -2.473; H 2.109 2.969 -1.212; H 0.943 3.719 -0.122"}}, {"species": "C2H4", "name": "ethylene", "formula": "C2H4", "smiles": "C=C", "spin": "singlet"}], "run_times": ["search over shapes, conformers and spins, with the learned potential OrbMol-v2, 3 runs (6 to 33 atoms): 14 to 376 s each on 4 vCPUs (AMD EPYC).", "PBE0-D3(BJ) relaxations and vibrations, in the DFT code, 2 runs (27 to 33 atoms): 517 to 525 s each on 16 vCPUs (AMD EPYC).", "single points in four functionals, with PBE0's charges and bond orders, in the DFT code, 3 runs (27 to 33 atoms): 163 to 228 s each on 16 vCPUs (AMD EPYC).", "PBE0-D3(BJ) relaxations and vibrations, in the DFT code (6 atoms): 10 s on 4 vCPUs (AMD EPYC).", "single points in four functionals, with PBE0's charges and bond orders, in the DFT code (6 atoms): 17 s on 4 vCPUs (AMD EPYC).", "PBE0 single points without and with spin–orbit coupling, in the DFT code, 2 runs (33 atoms): 28 to 30 s each on 16 vCPUs (AMD EPYC).", "CCSD(T) in a triple-zeta basis, and MP2 in a quadruple-zeta one, in the DFT code, 2 runs (27 to 33 atoms): 59 to 123 s each on one H200.", "PBE0 single points without and with spin–orbit coupling, in the DFT code (27 atoms): 26 s on 8 vCPUs (AMD EPYC).", "PBE0 single points without and with spin–orbit coupling, in the DFT code (6 atoms): 3 s on 4 vCPUs (AMD EPYC).", "CCSD(T) in a triple-zeta basis, and MP2 in a quadruple-zeta one, in the DFT code (6 atoms): 5 s on 4 vCPUs (AMD EPYC).", "search for the saddle point, with the learned potential OrbMol-v2 (33 atoms): 808 s on 4 vCPUs (AMD EPYC).", "PBE0-D3(BJ) saddle search and vibrations, in the DFT code (33 atoms): 369 s on 16 vCPUs (AMD EPYC).", "CCSD(T) in a triple-zeta basis, and MP2 in a quadruple-zeta one, in the DFT code (33 atoms): 60 s on one H100."]}